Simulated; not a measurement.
{"formula": "C28H28Br2N4O10Zn", "space_group": "P-1", "property": "band gap", "method": {"name": "HSE06, without phonons or spin–orbit coupling, but for the values that name the coupling", "program": "dft", "known_error": ""}, "notes": ["Coordinates of k are in the reciprocal axes of the conventional cell."], "structure": {"cell": {"a": 7.928, "b": 10.024, "c": 10.257, "alpha": 65.56, "beta": 74.07, "gamma": 81.4}, "sites": [["N", "2i", 0.0272, 0.5849, 0.7529], ["N", "2i", 0.1592, 0.1423, 0.0136], ["H", "2i", 0.0494, 0.7548, 0.8907], ["H", "2i", 0.0182, 0.4647, 0.6287], ["H", "2i", 0.0685, 0.6882, 0.7104], ["H", "2i", 0.0526, 0.8108, 0.2393], ["H", "2i", 0.1093, 0.1512, 0.4723], ["H", "2i", 0.1564, 0.3854, 0.7536], ["H", "2i", 0.1351, 0.7253, 0.1329], ["H", "2i", 0.2214, 0.5432, 0.591], ["H", "2i", 0.3099, 0.9425, 0.2581], ["H", "2i", 0.3793, 0.0516, 0.9149], ["H", "2i", 0.3906, 0.7894, 0.7636], ["H", "2i", 0.461, 0.4032, 0.0239], ["H", "2i", 0.4138, 0.7854, 0.0802], ["H", "2i", 0.4987, 0.7219, 0.3604], ["Zn", "1a", 0, 0, 0], ["C", "2i", 0.0921, 0.2421, 0.0705], ["C", "2i", 0.1101, 0.4889, 0.6777], ["C", "2i", 0.1189, 0.4506, 0.1387], ["C", "2i", 0.1784, 0.0295, 0.6884], ["C", "2i", 0.1958, 0.3392, 0.0759], ["C", "2i", 0.2493, 0.9919, 0.4508], ["C", "2i", 0.2705, 0.9471, 0.5955], ["C", "2i", 0.3332, 0.134, 0.9608], ["C", "2i", 0.3311, 0.9092, 0.3675], ["C", "2i", 0.3753, 0.8222, 0.6526], ["C", "2i", 0.3761, 0.3305, 0.0203], ["C", "2i", 0.4353, 0.7859, 0.425], ["C", "2i", 0.4462, 0.2256, 0.9627], ["C", "2i", 0.4568, 0.7437, 0.5673], ["O", "2i", 0.0911, 0.1464, 0.6289], ["O", "2i", 0.1307, 0.8194, 0.1426], ["O", "2i", 0.1514, 0.1116, 0.3922], ["O", "2i", 0.1889, 0.978, 0.8209], ["O", "2i", 0.1886, 0.57, 0.091], ["Br", "2i", 0.4023, 0.4266, 0.3515]], "relaxed_in": "r²SCAN+rVV10", "starting_structure": "a measured one from the Crystallography Open Database"}, "values": {"band_gap_eV": 3.44, "gap_type": "indirect", "valence_top_at": "Γ", "conduction_bottom_at": "zone-boundary point k = (0.5, 0.5, 0)", "least_direct_gap_eV": 3.5, "least_direct_gap_at": "Γ", "band_gap_with_spin_orbit_eV": 3.44}, "ground_state": {"method": "r²SCAN+rVV10", "program": "dft", "energy_above_hull_meV_per_atom": 207, "band_gap_eV": 2.67, "magnetic_order": "none"}, "notes_on_the_results": {"notes": ["Spin–orbit coupling doesn't change the gap in r²SCAN on this structure, and so is taken not to change HSE06's.", "The remaining notes are on the crystal's structure and ground state.", "Its volume ends 6% smaller than in the measured structure from which it began. The calculation leaves out thermal and zero-point expansion."]}, "run_times": {"this_property": ["HSE06 single point with band energies (73 atoms, 12 k-points, bands at 6 k-points): 82 s on 32 vCPUs (Intel Xeon).", "r²SCAN single point, 2 runs (73 atoms): 13 s (18 k-points) and 42 s (60 k-points) on 16 vCPUs (Intel Xeon).", "r²SCAN single point with band energies, 3 runs (73 atoms, 18 k-points): from 15 s (bands at 15 k-points) to 41 s (bands at 65 k-points) on 16 vCPUs (Intel Xeon), summing to 95 s.", "r²SCAN+SOC single point with band energies (73 atoms, 18 k-points, with a search for the band edges over many further k-points): 55 s on 16 vCPUs (Intel Xeon).", "Together these used 98 vCPU-minutes.", "Of these, the runs added for a study of the band edges with spin–orbit coupling (methods run: r²SCAN, r²SCAN+SOC) used 55 vCPU-minutes.", "A calculation may also rest on runs that weren't added for it."]}}